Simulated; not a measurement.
{"material": "amorphous SiO₂/largely crystalline HfO₂ with an oxide layer of 75% Nb and 25% Dy", "family": "dipole layers between amorphous silica and largely crystalline hafnia", "design": {"dopant": "Dy", "codopant": "Nb", "share": 75}, "added_cations_1e14_per_cm2": {"Dy": 1.81, "Nb": 5.44}, "method": "Learned potentials made this structure. NEP89 quenched the two films, and PET-MAD relaxed them, and then, with every mass set to 25 u, melted the middle of the stack at 5000 K, held it at 3200 K for 4.5 ps, cooled it to 1400 K in 9 ps and then to 100 K, and relaxed it. r²SCAN in our DFT code at 500 eV (PAW, Γ point, dipole correction) then relaxed it for up to 12 steps, towards 0.12 eV/Å. Atoms tagged 0 stayed where the potentials put them, and those tagged 2 moved as one body. The undoped stacks' and crystalline oxides' values were calculated beforehand in our DFT code, with the same PAW files. A threshold shift is the vacuum step of a blank, which is the same stack with a layer of HfO₂, less this stack's. The learned potential is poor for open 4f shells, so it melted Y in place of Dy, and only the DFT relaxation tells the two apart. There Dy is trivalent, with its 4f electrons held in the core, so their levels are left out of the gap.", "check_against_measurements": "This method missed its check: for six elements, differences between mean shifts were 0.32 V off, where 0.25 was allowed and predicting no change gives 0.44. That supports a large change's direction, and not its size. The other quantities are unchecked. Measured with Dy alone, in other stacks: about −0.25 V from a 1 nm cap, of which an unknown share reached the interface (Van Elshocht et al., Journal of Vacuum Science and Technology B 27, 209, 2009). No measured shift was compared for Nb.", "limits": "There is no silicon channel, gate metal or fixed charge, and the layer was put at the interface by hand. The potentials have no explicit long-range electrostatics. PET-MAD's energies favour large dipoles more than r²SCAN's do, so it probably exaggerates differences between layers. The slab's free faces can set its gap. The melt's height is fixed by an assumed volume for each oxide, which the added thickness mostly repeats.", "note": "This is one small glass. Its step scatters from glass to glass by 0.6 to 1.2 V, depending on the layer, so only the mean of many is a prediction. A state's shares are as our DFT code divides it among the atoms, and another division would give other shares.", "caution": "Some of these results are doubtful; see the notes after them.", "zero_of_the_shifts": "The blank only adds HfO₂ to HfO₂, which should shift nothing, yet its vacuum step lies 0.26 ± 0.05 V from that of the stack with no layer, for an unknown cause. So the zero of these shifts is unsure by about that much, and those from the blank were mostly more negative than the measured ones. This layer's mean shift is negative from the blank and positive from the stack with no layer, so the calculation doesn't show which way it moves a threshold.", "threshold_shift_of_all_cells_V": {"mean": -0.151, "standard_error": 0.07, "cells": 128, "mean_from_the_stack_with_no_layer": 0.113}, "r2SCAN": {"vacuum_step_hafnia_less_silica_eV": -0.624, "slab_gap_eV": 2.801, "highest_filled_state_shares": {"O": 0.94, "Si": 0.0, "Hf": 0.05, "Nb": 0.0, "Dy": 0.0}, "lowest_empty_state_shares": {"O": 0.31, "Si": 0.01, "Hf": 0.02, "Nb": 0.66, "Dy": 0.01}, "threshold_shift_V": -0.961, "largest_force_left_eV_per_angstrom": 0.116, "dopants": {"Dy": {"effective_coordination_number": 5.78, "oxygen_bond_angstrom": 2.293, "share_of_its_oxygens_on_Si": 0.27, "share_of_its_oxygens_on_Hf": 0.64}, "Nb": {"effective_coordination_number": 4.63, "oxygen_bond_angstrom": 1.911, "share_of_its_oxygens_on_Si": 0.23, "share_of_its_oxygens_on_Hf": 0.58}}, "Si_O_Si_bridges": 43, "oxygens_on_one_Si": 10, "O_O_bonds": 0}, "structure_from_the_learned_potentials": {"cell_angstrom": [10.5, 10.5, 30.0], "elements": "O O Si O O O O Si O O O Si O O O Si O Si Si O O O O O O O Si O Si Si O O O Si O O Si O Si O Si O O O O Si O O Si O Si O O O O Si O O Si O O Si Si O O Si Si O Si Si O O O Hf O Hf O Hf Hf Hf Hf Hf O O O O O Hf O O O O O O O Hf O Hf O Hf O Hf O O Hf O Hf O Hf O O O Hf O O O O Hf O O O O O Hf O Hf Hf O O O Hf O Hf O O O O Hf O Hf O O O O O O O O O O Nb O O Nb Nb Dy O Nb O O O O O O O Dy O O Nb Nb", "tags": "01110110011110011111010011011001010100000110011000001100011110110000110111122212122222121112121122212221112212111122212212121121121111112222212111111111111111111111111111", "positions_angstrom": [[8.967, 6.445, 8.47], [0.145, 3.997, 17.076], [3.795, 3.65, 12.799], [5.078, 6.518, 10.189], [9.405, 0.626, 8.356], [8.418, 6.499, 16.576], [9.469, 4.651, 10.619], [9.169, 3.607, 6.601], [5.308, 5.463, 5.642], [10.296, 2.495, 12.14], [7.042, 9.155, 12.793], [7.432, 7.688, 12.208], [1.626, 9.23, 12.367], [7.286, 8.563, 8.234], [1.901, 3.538, 7.883], [9.216, 0.851, 15.349], [9.012, 4.537, 14.782], [2.025, 4.36, 9.254], [9.732, 10.474, 9.81], [2.765, 9.315, 9.843], [4.008, 9.13, 7.723], [3.599, 4.695, 9.37], [6.119, 5.39, 8.075], [0.86, 5.498, 9.143], [3.233, 0.536, 11.568], [5.902, 1.573, 11.312], [3.455, 10.267, 8.718], [9.586, 9.823, 15.854], [2.014, 10.082, 11.042], [6.698, 5.622, 6.523], [3.082, 10.198, 5.561], [8.809, 0.592, 11.017], [2.336, 0.606, 7.894], [6.05, 9.593, 14.032], [7.866, 4.524, 6.176], [9.093, 0.747, 13.721], [9.377, 0.523, 6.729], [7.292, 7.122, 6.167], [1.704, 3.716, 6.28], [3.676, 7.601, 5.427], [1.979, 0.696, 6.3], [0.077, 1.652, 15.783], [6.202, 6.684, 12.519], [3.804, 6.419, 7.607], [4.608, 0.813, 9.241], [6.317, 2.944, 12.12], [6.044, 0.656, 14.472], [8.884, 2.026, 6.277], [8.414, 7.812, 9.144], [9.402, 3.874, 8.186], [4.685, 5.792, 8.798], [0.396, 0.261, 6.152], [1.461, 3.588, 10.568], [3.99, 5.234, 12.361], [2.661, 4.949, 5.718], [9.754, 5.168, 9.091], [0.123, 4.007, 5.919], [0.727, 0.276, 10.379], [8.985, 1.558, 12.336], [6.234, 4.339, 11.251], [7.763, 7.566, 10.626], [7.172, 8.71, 6.6], [0.166, 3.908, 11.482], [3.781, 2.886, 11.316], [8.358, 9.813, 6.231], [4.127, 9.036, 6.106], [3.829, 6.07, 6.024], [2.122, 2.226, 5.724], [5.346, 5.686, 11.577], [4.373, 1.454, 10.806], [5.762, 9.239, 5.934], [9.607, 8.87, 9.511], [3.556, 8.117, 17.123], [7.411, 3.133, 19.201], [9.157, 2.004, 18.895], [3.894, 9.369, 23.038], [0.393, 5.488, 24.518], [2.141, 1.532, 24.141], [3.746, 8.253, 19.397], [7.39, 4.125, 23.048], [5.642, 5.817, 20.397], [2.143, 6.785, 24.146], [9.132, 5.535, 22.566], [7.394, 7.933, 24.573], [9.13, 0.284, 22.555], [0.392, 7.93, 24.569], [3.862, 6.868, 20.823], [0.392, 4.122, 23.043], [7.458, 9.734, 20.849], [3.833, 9.652, 20.977], [9.874, 9.82, 18.7], [5.645, 8.254, 22.757], [3.88, 4.337, 20.899], [2.141, 5.534, 22.563], [9.452, 7.298, 18.928], [9.047, 8.344, 17.149], [7.39, 2.68, 24.571], [7.392, 9.371, 23.038], [9.139, 3.008, 22.754], [8.986, 5.919, 20.505], [9.141, 8.255, 22.754], [0.391, 9.37, 23.04], [7.387, 0.238, 24.512], [0.414, 4.372, 20.788], [5.692, 8.528, 17.203], [0.377, 9.594, 20.942], [9.138, 1.534, 24.14], [5.64, 3.008, 22.757], [2.189, 0.56, 20.473], [5.644, 5.537, 22.564], [5.019, 10.455, 16.665], [9.005, 4.62, 18.872], [0.37, 3.156, 19.08], [6.001, 1.706, 18.434], [3.894, 0.235, 24.511], [2.144, 3.005, 22.751], [0.392, 2.678, 24.564], [9.112, 0.48, 20.363], [5.639, 0.285, 22.553], [3.893, 7.929, 24.568], [7.432, 4.362, 20.89], [2.142, 8.255, 22.754], [5.287, 7.037, 18.667], [5.644, 6.784, 24.151], [7.312, 6.868, 20.595], [4.027, 3.083, 18.805], [5.64, 1.531, 24.141], [7.35, 1.676, 20.61], [2.294, 4.169, 18.922], [0.384, 0.237, 24.511], [5.78, 0.34, 20.362], [0.393, 6.648, 15.166], [2.218, 5.531, 20.486], [5.177, 9.598, 18.922], [0.708, 8.205, 17.25], [3.907, 1.611, 20.163], [7.389, 5.488, 24.528], [9.141, 6.785, 24.15], [3.889, 2.677, 24.57], [3.892, 4.121, 23.045], [2.139, 0.282, 22.558], [2.29, 10.459, 15.202], [3.892, 5.487, 24.52], [2.54, 5.315, 16.424], [8.747, 7.154, 13.042], [0.42, 6.943, 20.874], [2.046, 6.965, 18.935], [5.289, 3.184, 13.369], [2.664, 3.358, 13.877], [6.216, 8.534, 15.244], [0.514, 8.24, 19.493], [4.53, 9.368, 13.404], [7.403, 3.674, 17.062], [5.866, 1.466, 16.342], [2.136, 7.052, 16.486], [0.998, 0.038, 17.094], [7.846, 1.319, 16.109], [9.87, 5.908, 13.897], [7.83, 2.67, 12.529], [1.775, 1.812, 18.181], [4.232, 2.65, 16.715], [5.618, 4.272, 19.009], [0.463, 5.004, 12.669], [2.088, 9.612, 19.033], [0.497, 1.639, 20.556], [2.01, 3.147, 15.921], [2.659, 7.639, 14.693], [7.438, 9.103, 17.771], [8.873, 4.686, 16.773], [2.768, 9.288, 13.915]]}, "structure_after_r2SCAN": {"cell_angstrom": [10.5, 10.5, 30.0], "elements": "O O Si O O O O Si O O O Si O O O Si O Si Si O O O O O O O Si O Si Si O O O Si O O Si O Si O Si O O O O Si O O Si O Si O O O O Si O O Si O O Si Si O O Si Si O Si Si O O O Hf O Hf O Hf Hf Hf Hf Hf O O O O O Hf O O O O O O O Hf O Hf O Hf O Hf O O Hf O Hf O Hf O O O Hf O O O O Hf O O O O O Hf O Hf Hf O O O Hf O Hf O O O O Hf O Hf O O O O O O O O O O Nb O O Nb Nb Dy O Nb O O O O O O O Dy O O Nb Nb", "tags": "01110110011110011111010011011001010100000110011000001100011110110000110111122212122222121112121122212221112212111122212212121121121111112222212111111111111111111111111111", "positions_angstrom": [[8.967, 6.445, 8.47], [0.635, 3.604, 16.912], [3.868, 3.588, 12.733], [5.135, 6.463, 10.2], [9.405, 0.626, 8.356], [8.991, 6.03, 16.031], [9.479, 4.602, 10.598], [9.169, 3.607, 6.601], [5.308, 5.463, 5.642], [10.338, 2.485, 12.101], [7.381, 9.03, 12.628], [7.628, 7.488, 12.193], [1.72, 9.132, 12.33], [7.286, 8.563, 8.234], [1.901, 3.538, 7.883], [9.593, 0.458, 15.226], [9.658, 4.003, 14.597], [2.028, 4.362, 9.242], [9.737, 10.474, 9.804], [2.776, 9.308, 9.83], [4.008, 9.13, 7.723], [3.593, 4.711, 9.366], [6.119, 5.39, 8.075], [0.86, 5.498, 9.143], [3.253, 0.503, 11.581], [5.937, 1.481, 11.326], [3.455, 10.267, 8.718], [10.059, 9.405, 15.549], [2.023, 10.054, 11.04], [6.698, 5.622, 6.523], [3.082, 10.198, 5.561], [8.815, 0.62, 10.976], [2.336, 0.606, 7.894], [6.322, 9.463, 13.792], [7.866, 4.524, 6.176], [9.365, 0.584, 13.616], [9.377, 0.523, 6.729], [7.292, 7.122, 6.167], [1.704, 3.716, 6.28], [3.676, 7.601, 5.427], [1.979, 0.696, 6.3], [0.41, 1.272, 15.724], [6.322, 6.581, 12.514], [3.804, 6.419, 7.607], [4.608, 0.813, 9.241], [6.391, 2.842, 12.129], [6.352, 0.518, 14.271], [8.884, 2.026, 6.277], [8.414, 7.812, 9.144], [9.402, 3.874, 8.186], [4.685, 5.792, 8.798], [0.396, 0.261, 6.152], [1.481, 3.511, 10.496], [4.089, 5.171, 12.345], [2.661, 4.949, 5.718], [9.754, 5.168, 9.091], [0.123, 4.007, 5.919], [0.734, 0.247, 10.39], [9.078, 1.502, 12.333], [6.324, 4.24, 11.252], [7.857, 7.382, 10.599], [7.172, 8.71, 6.6], [0.211, 3.879, 11.422], [3.846, 2.855, 11.243], [8.358, 9.813, 6.231], [4.127, 9.036, 6.106], [3.829, 6.07, 6.024], [2.122, 2.226, 5.724], [5.453, 5.606, 11.566], [4.413, 1.405, 10.804], [5.762, 9.239, 5.934], [9.591, 8.876, 9.517], [4.05, 7.773, 16.876], [7.889, 2.721, 18.972], [9.644, 1.614, 18.658], [4.4, 8.943, 22.754], [0.898, 5.061, 24.234], [2.647, 1.106, 23.858], [4.252, 7.846, 19.133], [7.895, 3.699, 22.764], [6.164, 5.451, 20.12], [2.648, 6.358, 23.862], [9.638, 5.109, 22.283], [7.9, 7.506, 24.289], [9.636, -0.142, 22.271], [0.898, 7.504, 24.285], [4.352, 6.443, 20.542], [0.897, 3.695, 22.76], [7.956, 9.326, 20.558], [4.327, 9.228, 20.695], [10.342, 9.399, 18.427], [6.151, 7.828, 22.474], [4.379, 3.911, 20.589], [2.647, 5.108, 22.279], [9.984, 6.827, 18.57], [9.597, 7.856, 16.784], [7.895, 2.254, 24.287], [7.897, 8.944, 22.755], [9.644, 2.582, 22.471], [9.489, 5.519, 20.221], [9.647, 7.828, 22.471], [0.896, 8.944, 22.756], [7.892, -0.188, 24.229], [0.898, 3.963, 20.507], [6.154, 8.213, 16.927], [0.866, 9.163, 20.66], [9.643, 1.108, 23.857], [6.146, 2.582, 22.473], [2.681, 0.144, 20.195], [6.149, 5.11, 22.281], [5.44, 10.163, 16.493], [9.395, 4.248, 18.573], [0.873, 2.699, 18.879], [6.405, 1.365, 18.29], [4.399, -0.191, 24.228], [2.649, 2.579, 22.468], [0.898, 2.252, 24.28], [9.595, 0.052, 20.101], [6.145, -0.141, 22.269], [4.398, 7.503, 24.285], [7.946, 3.965, 20.629], [2.648, 7.829, 22.47], [5.797, 6.666, 18.396], [6.149, 6.358, 23.867], [7.837, 6.488, 20.329], [4.552, 2.721, 18.679], [6.146, 1.104, 23.858], [7.853, 1.272, 20.377], [2.775, 3.767, 18.635], [0.89, -0.189, 24.227], [6.263, -0.044, 20.11], [0.861, 6.45, 14.969], [2.701, 5.137, 20.19], [5.706, 9.207, 18.669], [1.232, 7.878, 17.013], [4.39, 1.208, 19.992], [7.894, 5.062, 24.245], [9.646, 6.359, 23.867], [4.394, 2.251, 24.287], [4.398, 3.695, 22.762], [2.645, -0.144, 22.275], [2.764, 10.33, 15.019], [4.398, 5.061, 24.236], [3.025, 5.011, 16.128], [8.881, 6.87, 13.046], [0.913, 6.525, 20.58], [2.545, 6.57, 18.657], [5.334, 3.094, 13.344], [2.719, 3.227, 13.755], [6.455, 8.343, 14.943], [1.002, 7.843, 19.198], [4.839, 9.303, 13.072], [7.859, 3.182, 16.755], [6.27, 1.173, 16.158], [2.636, 6.744, 16.196], [1.46, -0.328, 16.87], [8.21, 0.76, 16.032], [10.094, 5.701, 13.936], [7.872, 2.539, 12.625], [2.264, 1.358, 18.047], [4.673, 2.359, 16.555], [6.151, 3.924, 18.748], [0.605, 5.029, 12.511], [2.583, 9.191, 18.773], [0.974, 1.211, 20.346], [2.472, 2.837, 15.833], [3.094, 7.517, 14.448], [7.974, 8.542, 17.409], [9.348, 4.19, 16.535], [3.102, 9.174, 13.68]]}, "notes_on_the_results": {"known_limit": "Where our DFT code holds a lanthanide's 4f shell in the core, it uses pslibrary's PAW files with an added f projector. That projector was set by agreement with VASP, so a repeat in VASP isn't wholly independent. "}, "run_times": ["melt and quench of 2 cells with the learned potential PET-MAD, 64 runs (170 atoms): 2,602 to 6,623 s each on 4 vCPUs (AMD EPYC, Intel Xeon).", "r²SCAN relaxation in our DFT code, 128 runs (170 atoms): 112 to 731 s each on 16 vCPUs (AMD EPYC, Intel Xeon).", "HSE06 single point in our DFT code, 4 runs (170 atoms): 587 to 910 s each on 16 vCPUs (AMD EPYC, Intel Xeon)."]}